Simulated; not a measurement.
{"material": "amorphous Ti₀.₉Si₀.₁O₂ on 4H-SiC", "family": "amorphous insulators on GaN and silicon carbide", "design": {"channel": "4H-SiC", "host": "Ti", "guest": "Si", "share": 0.1, "nitrogen": 0}, "what": "one periodic stack of amorphous Ti₀.₉Si₀.₁O₂ and 4H-SiC(0001), with two interfaces", "formula": "Ti29C120H24O76Si123", "method": "Quenched from the melt with the learned potential PET-MAD, and partly relaxed in r²SCAN with the channel's inner planes held. The barriers use this stack's line-up, HSE06 edges for the channel, and dielectric-dependent PBE0 edges for the vibrating glass. The channel is two mirrored halves, whose backs are capped with hydrogen and face each other across a gap.", "check_against_measurements": {"summary": "Barriers for holes were compared with 18 photoemission values from three groups, mostly of simple oxides on GaN. A change of insulator within one group's values was 0.63 eV off, against 1.03 eV for predicting no change, but among the metal oxides alone it was hardly better than predicting no change. Barriers for electrons failed the same check (1.6 eV off, no better than no change), and oxynitrides, the interface's own dipole and the other properties are unchecked.", "properties": {"barrier for holes": {"bar": "missed, with an error in a change of 0.63 eV, where 0.5 was allowed and predicting no change gives 1.03", "least_change_taken_as_resolved": "0.65 eV"}}, "failed": {"barrier for electrons": "an error in a change of 1.63 eV, against a bar of 0.50 and 1.60 for predicting no change"}}, "caveats": ["The hybrid's gaps of these glasses can miss those of real films by about 2 eV either way. Silica's is 9.9 eV against a measured 8.9 (Afanas'ev and Stesmans, 2000), and MgO's barriers on GaN are 2.3 eV for holes and 0.1 for electrons, against a measured 1.2 and 2.8 (Supardan and colleagues, 2019)."], "caution": "Some of these results are doubtful; see the notes after them.", "quench_ps": 13.8, "barriers_ev": {"electrons": -0.2, "holes": 2.063}, "r2scan_gap_at_one_k_point_ev": 1.323, "largest_force_left_ev_angstrom": 0.254, "structure_from_learned_potential": {"lattice_angstrom": [[9.228, 5.328, 0.0], [-9.228, 5.328, 0.0], [0.0, 0.0, 44.46]], "sites_fractional": [["Si", 0.0012, 0.507, 0.6171], ["Si", 0.1693, 0.8358, 0.6165], ["Si", 0.0019, 0.0039, 0.6154], ["Si", 0.1724, 0.3388, 0.6162], ["Si", 0.3327, 0.6704, 0.6146], ["Si", 0.3296, 0.1685, 0.6194], ["Si", 0.5025, 0.509, 0.615], ["Si", 0.6716, 0.8378, 0.6145], ["Si", 0.5054, 0.0067, 0.6164], ["Si", 0.6713, 0.3362, 0.617], ["Si", 0.832, 0.6676, 0.6161], ["Si", 0.8345, 0.1686, 0.615], ["C", 0.1664, 0.6696, 0.6013], ["C", 0.3356, 0.0048, 0.6035], ["C", 0.1685, 0.1706, 0.6021], ["C", 0.3346, 0.5043, 0.6008], ["C", 0.5023, 0.8375, 0.6024], ["C", 0.5008, 0.3359, 0.6047], ["C", 0.6697, 0.6707, 0.6007], ["C", 0.8363, 0.0041, 0.6007], ["C", 0.6695, 0.1714, 0.6013], ["C", 0.8341, 0.5026, 0.6021], ["C", 0.0011, 0.8351, 0.6029], ["C", 0.0031, 0.3387, 0.6035], ["Si", 0.1661, 0.6669, 0.5595], ["Si", 0.3336, 0.0012, 0.5605], ["Si", 0.1673, 0.1674, 0.5599], ["Si", 0.3333, 0.5005, 0.5592], ["Si", 0.5003, 0.8341, 0.5598], ["Si", 0.4998, 0.3331, 0.5608], ["Si", 0.6673, 0.6672, 0.5591], ["Si", 0.8339, 0.0007, 0.5591], ["Si", 0.667, 0.1676, 0.5595], ["Si", 0.8334, 0.5002, 0.5599], ["Si", 0.0001, 0.8333, 0.5601], ["Si", 0.0007, 0.3346, 0.5603], ["C", 0.1667, 0.5, 0.5457], ["C", 0.3333, 0.8333, 0.5457], ["C", 0.1667, 1.0, 0.5457], ["C", 0.3333, 0.3333, 0.5457], ["C", 0.5, 0.6667, 0.5457], ["C", 0.5, 0.1667, 0.5457], ["C", 0.6667, 0.5, 0.5457], ["C", 0.8333, 0.8333, 0.5457], ["C", 0.6667, 1.0, 0.5457], ["C", 0.8333, 0.3333, 0.5457], ["C", 0.0, 0.6667, 0.5457], ["C", 0.0, 0.1667, 0.5457], ["Si", 0.1667, 0.5, 0.5031], ["Si", 0.3333, 0.8333, 0.5031], ["Si", 0.1667, 1.0, 0.5031], ["Si", 0.3333, 0.3333, 0.5031], ["Si", 0.5, 0.6667, 0.5031], ["Si", 0.5, 0.1667, 0.5031], ["Si", 0.6667, 0.5, 0.5031], ["Si", 0.8333, 0.8333, 0.5031], ["Si", 0.6667, 1.0, 0.5031], ["Si", 0.8333, 0.3333, 0.5031], ["Si", 0.0, 0.6667, 0.5031], ["Si", 0.0, 0.1667, 0.5031], ["C", 0.1667, 0.6667, 0.4889], ["C", 0.3333, 0.0, 0.4889], ["C", 0.1667, 0.1667, 0.4889], ["C", 0.3333, 0.5, 0.4889], ["C", 0.5, 0.8333, 0.4889], ["C", 0.5, 0.3333, 0.4889], ["C", 0.6667, 0.6667, 0.4889], ["C", 0.8333, 0.0, 0.4889], ["C", 0.6667, 0.1667, 0.4889], ["C", 0.8333, 0.5, 0.4889], ["C", 0.0, 0.8333, 0.4889], ["C", 0.0, 0.3333, 0.4889], ["Si", 0.1667, 0.6667, 0.4465], ["Si", 0.3333, 0.0, 0.4465], ["Si", 0.1667, 0.1667, 0.4465], ["Si", 0.3333, 0.5, 0.4465], ["Si", 0.5, 0.8333, 0.4465], ["Si", 0.5, 0.3333, 0.4465], ["Si", 0.6667, 0.6667, 0.4465], ["Si", 0.8333, 0.0, 0.4465], ["Si", 0.6667, 0.1667, 0.4465], ["Si", 0.8333, 0.5, 0.4465], ["Si", 0.0, 0.8333, 0.4465], ["Si", 0.0, 0.3333, 0.4465], ["C", 1.0, 0.5, 0.4324], ["C", 0.1667, 0.8333, 0.4324], ["C", 0.0, 0.0, 0.4324], ["C", 0.1667, 0.3333, 0.4324], ["C", 0.3333, 0.6667, 0.4324], ["C", 0.3333, 0.1667, 0.4324], ["C", 0.5, 0.5, 0.4324], ["C", 0.6667, 0.8333, 0.4324], ["C", 0.5, 1.0, 0.4324], ["C", 0.6667, 0.3333, 0.4324], ["C", 0.8333, 0.6667, 0.4324], ["C", 0.8333, 0.1667, 0.4324], ["Si", 1.0, 0.5, 0.3899], ["Si", 0.1667, 0.8333, 0.3899], ["Si", 0.0, 0.0, 0.3899], ["Si", 0.1667, 0.3333, 0.3899], ["Si", 0.3333, 0.6667, 0.3899], ["Si", 0.3333, 0.1667, 0.3899], ["Si", 0.5, 0.5, 0.3899], ["Si", 0.6667, 0.8333, 0.3899], ["Si", 0.5, 1.0, 0.3899], ["Si", 0.6667, 0.3333, 0.3899], ["Si", 0.8333, 0.6667, 0.3899], ["Si", 0.8333, 0.1667, 0.3899], ["C", 0.1667, 0.6667, 0.3757], ["C", 0.3333, 0.0, 0.3757], ["C", 0.1667, 0.1667, 0.3757], ["C", 0.3333, 0.5, 0.3757], ["C", 0.5, 0.8333, 0.3757], ["C", 0.5, 0.3333, 0.3757], ["C", 0.6667, 0.6667, 0.3757], ["C", 0.8333, 0.0, 0.3757], ["C", 0.6667, 0.1667, 0.3757], ["C", 0.8333, 0.5, 0.3757], ["C", 0.0, 0.8333, 0.3757], ["C", 0.0, 0.3333, 0.3757], ["H", 0.1667, 0.6667, 0.3516], ["H", 0.3333, 0.0, 0.3516], ["H", 0.1667, 0.1667, 0.3516], ["H", 0.3333, 0.5, 0.3516], ["H", 0.5, 0.8333, 0.3516], ["H", 0.5, 0.3333, 0.3516], ["H", 0.6667, 0.6667, 0.3516], ["H", 0.8333, 0.0, 0.3516], ["H", 0.6667, 0.1667, 0.3516], ["H", 0.8333, 0.5, 0.3516], ["H", 0.0, 0.8333, 0.3516], ["H", 0.0, 0.3333, 0.3516], ["Si", 0.9948, 0.499, 0.0001], ["Si", 0.1632, 0.8334, 0.9992], ["Si", 0.006, 0.0009, 0.9983], ["Si", 0.1645, 0.3352, 0.0005], ["Si", 0.3334, 0.6663, 0.9997], ["Si", 0.3364, 0.1704, 0.0013], ["Si", 0.4963, 0.4997, 0.0004], ["Si", 0.669, 0.8375, 0.9981], ["Si", 0.4942, 0.9984, 0.9983], ["Si", 0.6644, 0.3351, 0.0012], ["Si", 0.8325, 0.6683, 0.0009], ["Si", 0.8329, 0.1674, 0.9991], ["C", 0.1655, 0.6672, 0.0128], ["C", 0.3302, 0.9993, 0.014], ["C", 0.167, 0.1686, 0.0136], ["C", 0.3315, 0.5005, 0.015], ["C", 0.5004, 0.8347, 0.0129], ["C", 0.5004, 0.3365, 0.0154], ["C", 0.6645, 0.6685, 0.0131], ["C", 0.8375, 0.0018, 0.0128], ["C", 0.664, 0.1658, 0.013], ["C", 0.8309, 0.501, 0.0152], ["C", 0.9992, 0.8343, 0.0143], ["C", 0.9975, 0.3337, 0.0139], ["Si", 0.1666, 0.6669, 0.0561], ["Si", 0.3328, 0.9995, 0.0564], ["Si", 0.1663, 0.1667, 0.0564], ["Si", 0.3331, 0.5001, 0.0569], ["Si", 0.5003, 0.8337, 0.0559], ["Si", 0.5002, 0.3341, 0.0572], ["Si", 0.6661, 0.6672, 0.0562], ["Si", 0.8344, 0.0002, 0.0559], ["Si", 0.666, 0.1661, 0.0561], ["Si", 0.8329, 0.5001, 0.057], ["Si", 0.0, 0.8338, 0.0566], ["Si", 0.9994, 0.3332, 0.0565], ["C", 0.1667, 0.5, 0.0707], ["C", 0.3333, 0.8333, 0.0707], ["C", 0.1667, 1.0, 0.0707], ["C", 0.3333, 0.3333, 0.0707], ["C", 0.5, 0.6667, 0.0707], ["C", 0.5, 0.1667, 0.0707], ["C", 0.6667, 0.5, 0.0707], ["C", 0.8333, 0.8333, 0.0707], ["C", 0.6667, 1.0, 0.0707], ["C", 0.8333, 0.3333, 0.0707], ["C", 0.0, 0.6667, 0.0707], ["C", 0.0, 0.1667, 0.0707], ["Si", 0.1667, 0.5, 0.1133], ["Si", 0.3333, 0.8333, 0.1133], ["Si", 0.1667, 1.0, 0.1133], ["Si", 0.3333, 0.3333, 0.1133], ["Si", 0.5, 0.6667, 0.1133], ["Si", 0.5, 0.1667, 0.1133], ["Si", 0.6667, 0.5, 0.1133], ["Si", 0.8333, 0.8333, 0.1133], ["Si", 0.6667, 1.0, 0.1133], ["Si", 0.8333, 0.3333, 0.1133], ["Si", 0.0, 0.6667, 0.1133], ["Si", 0.0, 0.1667, 0.1133], ["C", 0.1667, 0.6667, 0.1274], ["C", 0.3333, 0.0, 0.1274], ["C", 0.1667, 0.1667, 0.1274], ["C", 0.3333, 0.5, 0.1274], ["C", 0.5, 0.8333, 0.1274], ["C", 0.5, 0.3333, 0.1274], ["C", 0.6667, 0.6667, 0.1274], ["C", 0.8333, 0.0, 0.1274], ["C", 0.6667, 0.1667, 0.1274], ["C", 0.8333, 0.5, 0.1274], ["C", 0.0, 0.8333, 0.1274], ["C", 0.0, 0.3333, 0.1274], ["Si", 0.1667, 0.6667, 0.1699], ["Si", 0.3333, 0.0, 0.1699], ["Si", 0.1667, 0.1667, 0.1699], ["Si", 0.3333, 0.5, 0.1699], ["Si", 0.5, 0.8333, 0.1699], ["Si", 0.5, 0.3333, 0.1699], ["Si", 0.6667, 0.6667, 0.1699], ["Si", 0.8333, 0.0, 0.1699], ["Si", 0.6667, 0.1667, 0.1699], ["Si", 0.8333, 0.5, 0.1699], ["Si", 0.0, 0.8333, 0.1699], ["Si", 0.0, 0.3333, 0.1699], ["C", 1.0, 0.5, 0.1839], ["C", 0.1667, 0.8333, 0.1839], ["C", 0.0, 0.0, 0.1839], ["C", 0.1667, 0.3333, 0.1839], ["C", 0.3333, 0.6667, 0.1839], ["C", 0.3333, 0.1667, 0.1839], ["C", 0.5, 0.5, 0.1839], ["C", 0.6667, 0.8333, 0.1839], ["C", 0.5, 1.0, 0.1839], ["C", 0.6667, 0.3333, 0.1839], ["C", 0.8333, 0.6667, 0.1839], ["C", 0.8333, 0.1667, 0.1839], ["Si", 1.0, 0.5, 0.2265], ["Si", 0.1667, 0.8333, 0.2265], ["Si", 0.0, 0.0, 0.2265], ["Si", 0.1667, 0.3333, 0.2265], ["Si", 0.3333, 0.6667, 0.2265], ["Si", 0.3333, 0.1667, 0.2265], ["Si", 0.5, 0.5, 0.2265], ["Si", 0.6667, 0.8333, 0.2265], ["Si", 0.5, 1.0, 0.2265], ["Si", 0.6667, 0.3333, 0.2265], ["Si", 0.8333, 0.6667, 0.2265], ["Si", 0.8333, 0.1667, 0.2265], ["C", 0.1667, 0.6667, 0.2407], ["C", 0.3333, 0.0, 0.2407], ["C", 0.1667, 0.1667, 0.2407], ["C", 0.3333, 0.5, 0.2407], ["C", 0.5, 0.8333, 0.2407], ["C", 0.5, 0.3333, 0.2407], ["C", 0.6667, 0.6667, 0.2407], ["C", 0.8333, 0.0, 0.2407], ["C", 0.6667, 0.1667, 0.2407], ["C", 0.8333, 0.5, 0.2407], ["C", 0.0, 0.8333, 0.2407], ["C", 0.0, 0.3333, 0.2407], ["H", 0.1667, 0.6667, 0.2648], ["H", 0.3333, 0.0, 0.2648], ["H", 0.1667, 0.1667, 0.2648], ["H", 0.3333, 0.5, 0.2648], ["H", 0.5, 0.8333, 0.2648], ["H", 0.5, 0.3333, 0.2648], ["H", 0.6667, 0.6667, 0.2648], ["H", 0.8333, 0.0, 0.2648], ["H", 0.6667, 0.1667, 0.2648], ["H", 0.8333, 0.5, 0.2648], ["H", 0.0, 0.8333, 0.2648], ["H", 0.0, 0.3333, 0.2648], ["O", 0.1088, 0.7107, 0.8631], ["O", 0.1499, 0.8352, 0.9622], ["Ti", 0.3167, 0.49, 0.9432], ["Ti", 0.197, 0.902, 0.8789], ["Ti", 0.051, 0.5918, 0.7914], ["Si", 0.6218, 0.7008, 0.787], ["O", 0.3539, 0.8889, 0.8896], ["Ti", 0.5239, 0.5037, 0.7285], ["O", 0.3575, 0.184, 0.9651], ["O", 0.505, 0.3596, 0.7512], ["O", 0.2253, 0.6418, 0.7658], ["Ti", 0.1584, 0.6976, 0.6821], ["O", 0.7548, 0.5376, 0.8637], ["O", 0.007, 0.8463, 0.9095], ["O", 0.9212, 0.5564, 0.9092], ["O", 0.825, 0.1551, 0.6517], ["O", 0.8296, 0.3438, 0.7038], ["O", 0.5263, 0.1331, 0.7061], ["O", 0.2851, 0.8264, 0.7139], ["O", 0.1668, 0.3473, 0.9634], ["Ti", 0.9138, 0.3136, 0.7422], ["O", 0.4767, 0.4865, 0.9633], ["O", 0.5578, 0.3275, 0.8114], ["O", 0.1743, 0.3008, 0.8537], ["O", 0.4627, 0.0926, 0.767], ["O", 0.2161, 0.5652, 0.7012], ["O", 0.3166, 0.6636, 0.6513], ["O", 0.6458, 0.4847, 0.9182], ["O", 0.007, 0.0346, 0.803], ["O", 0.3056, 0.1634, 0.6558], ["Ti", 0.4425, 0.9942, 0.7334], ["O", 0.768, 0.1391, 0.7546], ["O", 0.8105, 0.6514, 0.6529], ["Si", 0.6496, 0.5645, 0.8874], ["O", 0.8381, 0.666, 0.9639], ["O", 0.9983, 0.5276, 0.6538], ["Si", 0.1075, 0.9288, 0.9391], ["O", 0.2267, 0.0661, 0.7827], ["O", 0.5051, 0.5445, 0.6508], ["O", 0.0121, 0.8941, 0.8532], ["O", 0.5016, 0.4949, 0.8675], ["O", 0.5249, 0.2015, 0.9118], ["O", 0.9723, 0.3926, 0.8698], ["Ti", 0.6838, 0.7019, 0.679], ["Ti", 0.1203, 0.9412, 0.8172], ["Ti", 0.3408, 0.5245, 0.6757], ["O", 0.0318, 0.9983, 0.9612], ["O", 0.1972, 0.1277, 0.7261], ["O", 0.8318, 0.1622, 0.9623], ["O", 0.7996, 0.8562, 0.7021], ["O", 0.7936, 0.9391, 0.8501], ["O", 0.6918, 0.8785, 0.7867], ["O", 0.0731, 0.3054, 0.7556], ["O", 0.1373, 0.4873, 0.8116], ["O", 0.2803, 0.313, 0.7856], ["Ti", 0.8336, 0.0136, 0.8148], ["O", 0.881, 0.2015, 0.8185], ["O", 0.9998, 0.012, 0.6518], ["Ti", 0.7398, 0.961, 0.7416], ["O", 0.2726, 0.0045, 0.8424], ["O", 0.6273, 0.0095, 0.9125], ["Ti", 0.8278, 0.5131, 0.944], ["O", 0.9016, 0.0357, 0.9075], ["Ti", 0.4843, 0.3063, 0.9367], ["Ti", 0.8315, 0.5011, 0.6838], ["Ti", 0.2075, 0.1998, 0.6881], ["Ti", 0.871, 0.0316, 0.6781], ["Ti", 0.3156, 0.4066, 0.8819], ["O", 0.9893, 0.6473, 0.7012], ["O", 0.4756, 0.9894, 0.962], ["Ti", 0.3386, 0.6846, 0.7332], ["O", 0.2009, 0.3557, 0.6528], ["O", 0.6837, 0.8536, 0.9614], ["Ti", 0.7149, 0.4943, 0.8228], ["O", 0.3396, 0.3312, 0.9163], ["O", 0.8908, 0.5056, 0.8208], ["O", 0.5128, 0.867, 0.741], ["O", 0.6392, 0.6719, 0.7519], ["O", 0.0785, 0.7703, 0.7966], ["O", 0.4561, 0.6152, 0.7994], ["O", 0.7218, 0.0415, 0.7015], ["Ti", 0.4212, 0.2289, 0.7822], ["O", 0.5305, 0.0283, 0.6525], ["Ti", 0.2791, 0.4821, 0.7834], ["Ti", 0.8843, 0.8943, 0.883], ["O", 0.6939, 0.3345, 0.6541], ["Ti", 0.7638, 0.0121, 0.9354], ["Ti", 0.0357, 0.3354, 0.8393], ["O", 0.0234, 0.1807, 0.6951], ["Ti", 0.9482, 0.5496, 0.87], ["O", 0.7137, 0.7335, 0.8925], ["O", 0.3342, 0.6486, 0.9629], ["O", 0.2529, 0.017, 0.9179], ["O", 0.9306, 0.4694, 0.7621], ["O", 0.6605, 0.3495, 0.9639], ["O", 0.6953, 0.8442, 0.6508], ["Ti", 0.4577, 0.0098, 0.9205], ["O", 0.5065, 0.6589, 0.699], ["O", 0.9671, 0.4907, 0.9639], ["O", 0.2879, 0.531, 0.9036], ["O", 0.6783, 0.5354, 0.7009], ["Ti", 0.6666, 0.1587, 0.6796], ["O", 0.3557, 0.381, 0.6992], ["O", 0.3636, 0.5281, 0.7454], ["Ti", 0.1111, 0.1387, 0.7624], ["O", 0.1726, 0.8252, 0.653], ["O", 0.9225, 0.0124, 0.7483], ["O", 0.7189, 0.6512, 0.8064]]}, "structure_after_r2scan": {"lattice_angstrom": [[9.228, 5.328, 0.0], [-9.228, 5.328, 0.0], [0.0, 0.0, 44.46]], "sites_fractional": [["Si", 0.0001, 0.505, 0.6169], ["Si", 0.1694, 0.8342, 0.6173], ["Si", 0.0, 0.0061, 0.6177], ["Si", 0.1686, 0.3351, 0.6162], ["Si", 0.3309, 0.6678, 0.6153], ["Si", 0.3273, 0.1648, 0.6184], ["Si", 0.5017, 0.507, 0.615], ["Si", 0.6697, 0.8363, 0.6151], ["Si", 0.502, 0.006, 0.6155], ["Si", 0.6698, 0.337, 0.616], ["Si", 0.8316, 0.6679, 0.6166], ["Si", 0.8307, 0.1672, 0.6151], ["C", 0.1658, 0.6683, 0.6017], ["C", 0.3325, 0.0022, 0.6028], ["C", 0.1658, 0.1683, 0.6023], ["C", 0.3328, 0.5019, 0.6015], ["C", 0.5005, 0.8356, 0.6029], ["C", 0.4985, 0.3343, 0.6044], ["C", 0.6686, 0.6699, 0.6011], ["C", 0.8348, 0.0029, 0.6016], ["C", 0.6678, 0.171, 0.6009], ["C", 0.8342, 0.5035, 0.6021], ["C", 0.0011, 0.8371, 0.6046], ["C", 0.0006, 0.3363, 0.6036], ["Si", 0.1662, 0.6668, 0.5596], ["Si", 0.3328, 0.0004, 0.5602], ["Si", 0.1663, 0.1665, 0.56], ["Si", 0.3329, 0.5, 0.5594], ["Si", 0.5, 0.8335, 0.5599], ["Si", 0.4992, 0.3328, 0.5605], ["Si", 0.6672, 0.6672, 0.5593], ["Si", 0.8339, 0.0004, 0.5595], ["Si", 0.6669, 0.1676, 0.5592], ["Si", 0.8336, 0.5006, 0.5598], ["Si", 0.0003, 0.8342, 0.5607], ["Si", 0.0002, 0.334, 0.5602], ["C", 0.1667, 0.5, 0.5457], ["C", 0.3333, 0.8333, 0.5457], ["C", 0.1667, 1.0, 0.5457], ["C", 0.3333, 0.3333, 0.5457], ["C", 0.5, 0.6667, 0.5457], ["C", 0.5, 0.1667, 0.5457], ["C", 0.6667, 0.5, 0.5457], ["C", 0.8333, 0.8333, 0.5457], ["C", 0.6667, 1.0, 0.5457], ["C", 0.8333, 0.3333, 0.5457], ["C", 0.0, 0.6667, 0.5457], ["C", 0.0, 0.1667, 0.5457], ["Si", 0.1667, 0.5, 0.5031], ["Si", 0.3333, 0.8333, 0.5031], ["Si", 0.1667, 1.0, 0.5031], ["Si", 0.3333, 0.3333, 0.5031], ["Si", 0.5, 0.6667, 0.5031], ["Si", 0.5, 0.1667, 0.5031], ["Si", 0.6667, 0.5, 0.5031], ["Si", 0.8333, 0.8333, 0.5031], ["Si", 0.6667, 1.0, 0.5031], ["Si", 0.8333, 0.3333, 0.5031], ["Si", 0.0, 0.6667, 0.5031], ["Si", 0.0, 0.1667, 0.5031], ["C", 0.1667, 0.6667, 0.4889], ["C", 0.3333, 0.0, 0.4889], ["C", 0.1667, 0.1667, 0.4889], ["C", 0.3333, 0.5, 0.4889], ["C", 0.5, 0.8333, 0.4889], ["C", 0.5, 0.3333, 0.4889], ["C", 0.6667, 0.6667, 0.4889], ["C", 0.8333, 0.0, 0.4889], ["C", 0.6667, 0.1667, 0.4889], ["C", 0.8333, 0.5, 0.4889], ["C", 0.0, 0.8333, 0.4889], ["C", 0.0, 0.3333, 0.4889], ["Si", 0.1667, 0.6667, 0.4465], ["Si", 0.3333, 0.0, 0.4465], ["Si", 0.1667, 0.1667, 0.4465], ["Si", 0.3333, 0.5, 0.4465], ["Si", 0.5, 0.8333, 0.4465], ["Si", 0.5, 0.3333, 0.4465], ["Si", 0.6667, 0.6667, 0.4465], ["Si", 0.8333, 0.0, 0.4465], ["Si", 0.6667, 0.1667, 0.4465], ["Si", 0.8333, 0.5, 0.4465], ["Si", 0.0, 0.8333, 0.4465], ["Si", 0.0, 0.3333, 0.4465], ["C", 1.0, 0.5, 0.4324], ["C", 0.1667, 0.8333, 0.4324], ["C", 0.0, 0.0, 0.4324], ["C", 0.1667, 0.3333, 0.4324], ["C", 0.3333, 0.6667, 0.4324], ["C", 0.3333, 0.1667, 0.4324], ["C", 0.5, 0.5, 0.4324], ["C", 0.6667, 0.8333, 0.4324], ["C", 0.5, 1.0, 0.4324], ["C", 0.6667, 0.3333, 0.4324], ["C", 0.8333, 0.6667, 0.4324], ["C", 0.8333, 0.1667, 0.4324], ["Si", 1.0, 0.5, 0.3899], ["Si", 0.1667, 0.8333, 0.3899], ["Si", 0.0, 0.0, 0.3899], ["Si", 0.1667, 0.3333, 0.3899], ["Si", 0.3333, 0.6667, 0.3899], ["Si", 0.3333, 0.1667, 0.3899], ["Si", 0.5, 0.5, 0.3899], ["Si", 0.6667, 0.8333, 0.3899], ["Si", 0.5, 1.0, 0.3899], ["Si", 0.6667, 0.3333, 0.3899], ["Si", 0.8333, 0.6667, 0.3899], ["Si", 0.8333, 0.1667, 0.3899], ["C", 0.1667, 0.6667, 0.3757], ["C", 0.3333, 0.0, 0.3757], ["C", 0.1667, 0.1667, 0.3757], ["C", 0.3333, 0.5, 0.3757], ["C", 0.5, 0.8333, 0.3757], ["C", 0.5, 0.3333, 0.3757], ["C", 0.6667, 0.6667, 0.3757], ["C", 0.8333, 0.0, 0.3757], ["C", 0.6667, 0.1667, 0.3757], ["C", 0.8333, 0.5, 0.3757], ["C", 0.0, 0.8333, 0.3757], ["C", 0.0, 0.3333, 0.3757], ["H", 0.1667, 0.6667, 0.3516], ["H", 0.3333, 0.0, 0.3516], ["H", 0.1667, 0.1667, 0.3516], ["H", 0.3333, 0.5, 0.3516], ["H", 0.5, 0.8333, 0.3516], ["H", 0.5, 0.3333, 0.3516], ["H", 0.6667, 0.6667, 0.3516], ["H", 0.8333, 0.0, 0.3516], ["H", 0.6667, 0.1667, 0.3516], ["H", 0.8333, 0.5, 0.3516], ["H", 0.0, 0.8333, 0.3516], ["H", 0.0, 0.3333, 0.3516], ["Si", 0.9949, 0.4976, 0.0003], ["Si", 0.1642, 0.8325, 0.9992], ["Si", 0.0032, 0.9956, 0.9988], ["Si", 0.1651, 0.3328, 0.0003], ["Si", 0.3341, 0.6631, 0.9995], ["Si", 0.3361, 0.166, 0.0013], ["Si", 0.4965, 0.4962, 0.0005], ["Si", 0.6692, 0.8337, 0.999], ["Si", 0.4965, 0.9956, 0.9995], ["Si", 0.6656, 0.333, 0.0013], ["Si", 0.8314, 0.6642, 0.0015], ["Si", 0.8348, 0.1642, 0.9993], ["C", 0.1666, 0.6658, 0.0125], ["C", 0.3315, 0.9968, 0.0142], ["C", 0.1665, 0.1651, 0.0132], ["C", 0.3319, 0.4977, 0.015], ["C", 0.5006, 0.8314, 0.0133], ["C", 0.5003, 0.333, 0.0152], ["C", 0.664, 0.665, 0.0135], ["C", 0.8369, 0.9987, 0.0135], ["C", 0.6661, 0.1642, 0.0129], ["C", 0.8311, 0.4981, 0.0157], ["C", 0.9992, 0.8309, 0.0146], ["C", 0.9984, 0.3321, 0.0138], ["Si", 0.1667, 0.6667, 0.0559], ["Si", 0.3328, 0.999, 0.0565], ["Si", 0.1662, 0.1662, 0.0562], ["Si", 0.3331, 0.4996, 0.0568], ["Si", 0.5001, 0.8328, 0.0561], ["Si", 0.5002, 0.3336, 0.0571], ["Si", 0.6658, 0.6664, 0.0564], ["Si", 0.8343, 0.9996, 0.0561], ["Si", 0.6666, 0.1661, 0.0561], ["Si", 0.8328, 0.4995, 0.0572], ["Si", 0.9999, 0.8332, 0.0567], ["Si", 0.9995, 0.333, 0.0564], ["C", 0.1667, 0.5, 0.0707], ["C", 0.3333, 0.8333, 0.0707], ["C", 0.1667, 1.0, 0.0707], ["C", 0.3333, 0.3333, 0.0707], ["C", 0.5, 0.6667, 0.0707], ["C", 0.5, 0.1667, 0.0707], ["C", 0.6667, 0.5, 0.0707], ["C", 0.8333, 0.8333, 0.0707], ["C", 0.6667, 1.0, 0.0707], ["C", 0.8333, 0.3333, 0.0707], ["C", 0.0, 0.6667, 0.0707], ["C", 0.0, 0.1667, 0.0707], ["Si", 0.1667, 0.5, 0.1133], ["Si", 0.3333, 0.8333, 0.1133], ["Si", 0.1667, 1.0, 0.1133], ["Si", 0.3333, 0.3333, 0.1133], ["Si", 0.5, 0.6667, 0.1133], ["Si", 0.5, 0.1667, 0.1133], ["Si", 0.6667, 0.5, 0.1133], ["Si", 0.8333, 0.8333, 0.1133], ["Si", 0.6667, 1.0, 0.1133], ["Si", 0.8333, 0.3333, 0.1133], ["Si", 0.0, 0.6667, 0.1133], ["Si", 0.0, 0.1667, 0.1133], ["C", 0.1667, 0.6667, 0.1274], ["C", 0.3333, 0.0, 0.1274], ["C", 0.1667, 0.1667, 0.1274], ["C", 0.3333, 0.5, 0.1274], ["C", 0.5, 0.8333, 0.1274], ["C", 0.5, 0.3333, 0.1274], ["C", 0.6667, 0.6667, 0.1274], ["C", 0.8333, 0.0, 0.1274], ["C", 0.6667, 0.1667, 0.1274], ["C", 0.8333, 0.5, 0.1274], ["C", 0.0, 0.8333, 0.1274], ["C", 0.0, 0.3333, 0.1274], ["Si", 0.1667, 0.6667, 0.1699], ["Si", 0.3333, 0.0, 0.1699], ["Si", 0.1667, 0.1667, 0.1699], ["Si", 0.3333, 0.5, 0.1699], ["Si", 0.5, 0.8333, 0.1699], ["Si", 0.5, 0.3333, 0.1699], ["Si", 0.6667, 0.6667, 0.1699], ["Si", 0.8333, 0.0, 0.1699], ["Si", 0.6667, 0.1667, 0.1699], ["Si", 0.8333, 0.5, 0.1699], ["Si", 0.0, 0.8333, 0.1699], ["Si", 0.0, 0.3333, 0.1699], ["C", 1.0, 0.5, 0.1839], ["C", 0.1667, 0.8333, 0.1839], ["C", 0.0, 0.0, 0.1839], ["C", 0.1667, 0.3333, 0.1839], ["C", 0.3333, 0.6667, 0.1839], ["C", 0.3333, 0.1667, 0.1839], ["C", 0.5, 0.5, 0.1839], ["C", 0.6667, 0.8333, 0.1839], ["C", 0.5, 1.0, 0.1839], ["C", 0.6667, 0.3333, 0.1839], ["C", 0.8333, 0.6667, 0.1839], ["C", 0.8333, 0.1667, 0.1839], ["Si", 1.0, 0.5, 0.2265], ["Si", 0.1667, 0.8333, 0.2265], ["Si", 0.0, 0.0, 0.2265], ["Si", 0.1667, 0.3333, 0.2265], ["Si", 0.3333, 0.6667, 0.2265], ["Si", 0.3333, 0.1667, 0.2265], ["Si", 0.5, 0.5, 0.2265], ["Si", 0.6667, 0.8333, 0.2265], ["Si", 0.5, 1.0, 0.2265], ["Si", 0.6667, 0.3333, 0.2265], ["Si", 0.8333, 0.6667, 0.2265], ["Si", 0.8333, 0.1667, 0.2265], ["C", 0.1667, 0.6667, 0.2407], ["C", 0.3333, 0.0, 0.2407], ["C", 0.1667, 0.1667, 0.2407], ["C", 0.3333, 0.5, 0.2407], ["C", 0.5, 0.8333, 0.2407], ["C", 0.5, 0.3333, 0.2407], ["C", 0.6667, 0.6667, 0.2407], ["C", 0.8333, 0.0, 0.2407], ["C", 0.6667, 0.1667, 0.2407], ["C", 0.8333, 0.5, 0.2407], ["C", 0.0, 0.8333, 0.2407], ["C", 0.0, 0.3333, 0.2407], ["H", 0.1667, 0.6667, 0.2648], ["H", 0.3333, 0.0, 0.2648], ["H", 0.1667, 0.1667, 0.2648], ["H", 0.3333, 0.5, 0.2648], ["H", 0.5, 0.8333, 0.2648], ["H", 0.5, 0.3333, 0.2648], ["H", 0.6667, 0.6667, 0.2648], ["H", 0.8333, 0.0, 0.2648], ["H", 0.6667, 0.1667, 0.2648], ["H", 0.8333, 0.5, 0.2648], ["H", 0.0, 0.8333, 0.2648], ["H", 0.0, 0.3333, 0.2648], ["O", 0.1103, 0.6764, 0.8682], ["O", 0.1538, 0.8412, 0.9623], ["Ti", 0.3202, 0.4855, 0.9427], ["Ti", 0.2007, 0.8744, 0.88], ["Ti", 0.064, 0.5527, 0.7884], ["Si", 0.6256, 0.6514, 0.7877], ["O", 0.3489, 0.8641, 0.8984], ["Ti", 0.5194, 0.4696, 0.7267], ["O", 0.3563, 0.1725, 0.965], ["O", 0.5086, 0.3245, 0.7477], ["O", 0.2411, 0.6286, 0.7661], ["Ti", 0.1719, 0.6916, 0.682], ["O", 0.7459, 0.4822, 0.8614], ["O", 0.969, 0.7835, 0.9148], ["O", 0.9008, 0.4936, 0.908], ["O", 0.8142, 0.1523, 0.6519], ["O", 0.8173, 0.3347, 0.7019], ["O", 0.5079, 0.1324, 0.7038], ["O", 0.3237, 0.8138, 0.7113], ["O", 0.1697, 0.3451, 0.9633], ["Ti", 0.9373, 0.2625, 0.7384], ["O", 0.4771, 0.4789, 0.9633], ["O", 0.5687, 0.2745, 0.808], ["O", 0.1722, 0.2667, 0.8538], ["O", 0.4916, 0.0605, 0.7608], ["O", 0.2148, 0.5432, 0.7023], ["O", 0.3131, 0.6523, 0.6522], ["O", 0.6436, 0.4675, 0.9168], ["O", 0.0358, 0.0084, 0.8057], ["O", 0.2969, 0.1496, 0.655], ["Ti", 0.4971, 0.9811, 0.7257], ["O", 0.7882, 0.0937, 0.7522], ["O", 0.8125, 0.6553, 0.6535], ["Si", 0.6459, 0.5256, 0.8833], ["O", 0.8313, 0.6577, 0.9649], ["O", 0.0001, 0.5217, 0.6539], ["Si", 0.0839, 0.9071, 0.9384], ["O", 0.2428, 0.0205, 0.7797], ["O", 0.5059, 0.5388, 0.6513], ["O", 0.0269, 0.862, 0.855], ["O", 0.4916, 0.4515, 0.8661], ["O", 0.512, 0.175, 0.9131], ["O", 0.9802, 0.3577, 0.8691], ["Ti", 0.6747, 0.6853, 0.6786], ["Ti", 0.1346, 0.9026, 0.8173], ["Ti", 0.3312, 0.5051, 0.6762], ["O", 0.0151, 0.9838, 0.9613], ["O", 0.1778, 0.0957, 0.7209], ["O", 0.8416, 0.1545, 0.9625], ["O", 0.7781, 0.8507, 0.7044], ["O", 0.819, 0.9231, 0.8499], ["O", 0.6994, 0.8295, 0.7894], ["O", 0.0842, 0.2573, 0.7588], ["O", 0.1479, 0.45, 0.8094], ["O", 0.296, 0.2676, 0.785], ["Ti", 0.8538, 0.9798, 0.8138], ["O", 0.8873, 0.1632, 0.8161], ["O", 0.9972, 0.0287, 0.6551], ["Ti", 0.7462, 0.9026, 0.7453], ["O", 0.2849, 0.9607, 0.8429], ["O", 0.654, 0.0023, 0.9123], ["Ti", 0.8278, 0.5105, 0.9432], ["O", 0.9096, 0.0012, 0.9077], ["Ti", 0.4828, 0.2929, 0.9368], ["Ti", 0.8438, 0.4961, 0.6836], ["Ti", 0.188, 0.1761, 0.6847], ["Ti", 0.8396, 0.0283, 0.6796], ["Ti", 0.3108, 0.3804, 0.8819], ["O", 0.0054, 0.6405, 0.7022], ["O", 0.4851, 0.9846, 0.9631], ["Ti", 0.3528, 0.6631, 0.7339], ["O", 0.187, 0.3399, 0.6534], ["O", 0.6866, 0.8472, 0.9622], ["Ti", 0.7242, 0.4411, 0.8201], ["O", 0.3372, 0.315, 0.9173], ["O", 0.9022, 0.4601, 0.8197], ["O", 0.5323, 0.8285, 0.7427], ["O", 0.6413, 0.6347, 0.7518], ["O", 0.0801, 0.7274, 0.7986], ["O", 0.4613, 0.5636, 0.8003], ["O", 0.6741, 0.0277, 0.6996], ["Ti", 0.4376, 0.1834, 0.7776], ["O", 0.516, 0.0288, 0.6513], ["Ti", 0.2861, 0.4306, 0.7832], ["Ti", 0.8914, 0.8583, 0.8832], ["O", 0.6902, 0.3409, 0.653], ["Ti", 0.7873, 0.0019, 0.9367], ["Ti", 0.0369, 0.3006, 0.8374], ["O", 0.9823, 0.1729, 0.7017], ["Ti", 0.9489, 0.5103, 0.8698], ["O", 0.7139, 0.6966, 0.8844], ["O", 0.3392, 0.6444, 0.9628], ["O", 0.2026, 0.9996, 0.912], ["O", 0.9551, 0.423, 0.7591], ["O", 0.6639, 0.3478, 0.9639], ["O", 0.6925, 0.8401, 0.6519], ["Ti", 0.4877, 0.9972, 0.9221], ["O", 0.4985, 0.6336, 0.7003], ["O", 0.9663, 0.4922, 0.9642], ["O", 0.2939, 0.516, 0.9023], ["O", 0.6815, 0.5291, 0.7], ["Ti", 0.6476, 0.1679, 0.6776], ["O", 0.3434, 0.3551, 0.6977], ["O", 0.3631, 0.4927, 0.7456], ["Ti", 0.1227, 0.0928, 0.7624], ["O", 0.1785, 0.8204, 0.6539], ["O", 0.9308, 0.9568, 0.754], ["O", 0.7255, 0.5993, 0.8053]]}, "definitions": "The barrier for holes is the channel's valence edge less the insulator's, and that for electrons is the insulator's conduction edge less the channel's. By our own rule, the glass's valence edge passes over one filled level for every 20 anions, which in oxides usually puts it 0.2 to 0.7 eV under the highest, and with nitrogen can put it further. Its conduction edge passes over up to as many empty levels that are spread over fewer than ten atoms.", "notes_on_the_results": {"known_limit": "Against 12 measured cases on GaN and SiC, ten of this method's conduction edges were within about 0.8 eV, as often high as low. MgO's was about 3 eV too low, and that of an oxide of Al and Ti 1.5 eV too high. So a change in the barrier for electrons between insulators was no better than predicting none. "}, "run_times": ["r²SCAN and HSE06 on the channel's crystal (8 atoms): 8 s on 16 vCPUs (Intel Xeon).", "melt, quench and vibrations of the glass with PET-MAD, 6 runs (108 atoms): 3,238 to 3,544 s each on 4 vCPUs (AMD EPYC).", "r²SCAN relaxation of the glass in the DFT code, 6 runs (108 atoms): 211 to 749 s each on 16 vCPUs (AMD EPYC, Intel Xeon).", "levels of the glass in the DFT code, once with HSE06 and twice with dielectric-dependent PBE0, 6 runs (108 atoms): 334 to 877 s each on 16 vCPUs (AMD EPYC, Intel Xeon).", "melt and quench of the insulator on the channel with PET-MAD, 10 runs (276 atoms): 779 to 1,885 s each on 16 vCPUs (AMD EPYC, Intel Xeon).", "r²SCAN relaxation of the stack in the DFT code, 10 runs (372 atoms): 188 to 739 s each on 16 vCPUs (AMD EPYC, Intel Xeon)."]}